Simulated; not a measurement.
{"formula": "MnB4", "space_group": "Pnnm", "property": "relaxed structure and ground state", "method": {"name": "HSEsol", "program": "dft", "in_general": "The crystal is relaxed with density functional theory in a plane-wave PAW code, using HSEsol, a hybrid of PBEsol with a quarter of exact exchange at short range, with spin. DFT starts from a learned potential's guess (PET-MAD or PET-OMat) where that lies near the starting structure, and from the starting structure too where the guess goes far. A few collinear magnetic orders are tried wherever a moment survives, and the relaxation keeps the starting symmetry unless such an order lowers it. All this is at 0 K, for perfectly ordered crystals, without zero-point energy, spin–orbit coupling, a Hubbard U or long-range dispersion forces. Here r²SCAN relaxes each crystal first and searches its magnetic orders. HSEsol then relaxes it again on a coarser k-mesh, and its energy is corrected to the usual mesh by the change that r²SCAN shows between the two. In HSE06, where we tested it, that leaves an error of about 2 meV per atom in an insulator, and up to 20 in a metal. Where both functionals give a crystal no moments and a gap of over 0.15 eV, and r²SCAN shows that the coarser mesh displaces its structure, that is corrected in the same way.", "caveats": ["In a magnetic alloy or element, HSEsol has several states of the d orbitals, and one of lower symmetry may lie below this one. In our tests in HSE06 one did in four of eight such metals, by 0.04 to 0.21 eV per atom.", "HSEsol keeps HSE06's screening length, which HSE06's authors chose partly by its agreement with 13 solids' measured band gaps."]}, "notes": ["In a magnetic alloy or element, HSEsol has several states of the d orbitals, and one of lower symmetry may lie below this one. In our tests in HSE06 one did in four of eight such metals, by 0.04 to 0.21 eV per atom.", "HSEsol began from r²SCAN's result, and ran on a coarser k-mesh. Its energy is corrected to the usual mesh by the change that r²SCAN shows between the two, which in a metal leaves it uncertain by 5 to 20 meV per atom."], "values": {"volume_Å3_per_atom": 7.0, "density_g_per_cm3": 4.66, "formation_energy_eV_per_atom": -0.091, "band_gap_eV": 0.0, "magnetic_order": "antiferromagnetic", "net_spin_moment_μB_per_formula_unit": 0.0, "largest_atomic_spin_moment_μB": 0.85}, "structure": {"cell": {"a": 4.529, "b": 5.312, "c": 2.911}, "sites": [["Mn", "2a", 0, 0, 0], ["B", "4g", 0.1652, 0.3729, 0], ["B", "4g", 0.238, 0.6858, 0]], "relaxed_in": "HSEsol", "starting_structure": "a calculated one from the Materials Project", "before_relaxation": {"space_group": "P2_1/c", "cell": {"a": 5.422, "b": 5.327, "c": 5.455, "beta": 114.82}, "sites": [["Mn", "4e", 0.2287, 0.0006, 0.2223], ["B", "4e", 0.1352, 0.6871, 0.362], ["B", "4e", 0.1707, 0.1299, 0.8244], ["B", "4e", 0.3367, 0.6293, 0.1582], ["B", "4e", 0.3706, 0.1814, 0.6255]]}}, "notes_on_the_results": {"notes": ["Relaxed MnB₄: space group Pnnm, 10 atoms in the primitive cell, 7.00 Å³ per atom, 4.66 g/cm³", "The crystal began in space group P2_1/c with 20 atoms in the primitive cell, and ended within 0.03 Å of this higher symmetry.", "Neighbours: Mn has 12 B (2 at 1.99, 6 at 2.12 and 4 at 2.21 Å). B1 has 5 B at 1.69 to 2.02 Å and 3 Mn (1 at 2.12 and 2 at 2.21 Å). B2 has 4 B (1 at 1.69, 2 at 1.82 and 1 at 1.85 Å) and 3 Mn (1 at 1.99 and 2 at 2.12 Å). The shortest Mn–Mn distance is 2.91 Å.", "DFT ends in this structure both from the starting structure and from a learned potential's guess. Those two relaxations were in r²SCAN, from whose result HSEsol went on.", "Formation energy: −0.091 eV per atom, from antiferromagnetic δ-Mn (space group Im-3m, not its usual form) and α-rhombohedral B (space group R-3m).", "Magnetism: antiferromagnetic, with no net moment. Spins are parallel out to 2.91 Å, and opposed in all of the Mn–Mn pairs at 3.78 Å and in none at 4.53 Å. The spins form alternating (010) layers, 2.7 Å apart. The moments within atomic spheres, whose radii are about 0.4 of each atom's shortest bond and so grow with it, are Mn ±0.85 μB. This order is the lowest that a search in r²SCAN found from 26 collinear starts.", "r²SCAN had relaxed the crystal to 7.20 Å³ per atom.", "The first relaxation, in r²SCAN, raised the symmetry, so HSEsol was also started from the starting structure. That start ended within 20 meV per atom of the first, which is too near to rank them on these k-meshes. The first one's result is given.", "Band gap (HSEsol): none, so it is a metal."]}, "run_times": {"this_calculation": ["r²SCAN single point, 3 runs (20 atoms): from 8 s (96 k-points) to 23 s (72 k-points, spin-polarised) on 4 vCPUs, summing to 42 s.", "r²SCAN single point, 59 runs: from 4 s (20 atoms, 264 k-points, light settings) to 55 s (20 atoms, 252 k-points, spin-polarised, light settings) on 16 vCPUs, summing to 14 min.", "r²SCAN relaxation, 6 runs (20 atoms): from 6 s (5×5×5 k-mesh, 2 steps) to 44 s (252 k-points, spin-polarised, 10 steps) on 16 vCPUs (AMD EPYC), summing to 2.9 min.", "HSEsol single point, 9 runs (20 atoms, 96 k-points): from 67 s to 8.4 min (spin-polarised) on 16 vCPUs, summing to 40 min.", "HSEsol relaxation, 3 runs (20 atoms, 96 k-points): from 6.9 min (6 steps) to 53 min (spin-polarised, 10 steps) on 16 vCPUs, summing to 78 min.", "Together these used 36 vCPU-hours."]}}